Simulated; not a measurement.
{"subject": "A step of wet etching: the Si–Si bond of SiF–Si at a corner of a ten-atom cage cut from silicon and capped with H, as on a (111) face, attacked in water by H₂O₂ with NH₃, as an oxidant, with 3 further water molecules", "context": "The cluster is a free molecule that stands for one site of silicon, with no lattice to hold it. The etchant is met in the SC-1 clean. Clusters and etchants are crossed systematically, so this needn't be a workable etch, and one step's rate isn't a film's etch rate.", "cluster_smiles": "F[Si:1]12[SiH2][SiH]3[SiH2][SiH]([SiH2][SiH]([SiH2]3)[SiH2:2]1)[SiH2]2", "etchant_smiles": "[OH:3][OH:4].N", "numbered_atoms": "1 is the centre, 2 leaves it, and 3 or an atom like it attacks, and parts from 4. Protons on N, O, S and halogens are free to move, so the names are of the starting forms.", "total_charge": 0, "method": {"search": "A learned potential (OrbMol-v2), with a correction for the solvent that we fitted to DFT, searched at random for the complexes, intermediates and saddles, with protons passing directly or by way of the other molecules. It kept only paths on which the named etchant breaks the named bond, though a water may bind the centre too, and which leave the cluster's other bonds whole. So an attack by another of the molecules, on another bond or on a capping group may be faster. Most of that search ran on a quicker network that we taught to copy the potential, which then refined the lowest. All structures are closed shells, so no path by way of radicals, or of the solid's own electrons and holes, was searched.", "structures_and_vibrations": "B3LYP-D4 in PySCF, in a C-PCM continuum of water with SMD's radii (but at least 2 Å for metals), then converged the lowest candidates, followed each saddle downhill to both its ends by relaxations in short steps, and gave the vibrations, by differences of its forces. Its basis is def2-SVP on H to F, and def2-TZVP on heavier atoms without the main groups' f functions, with diffuse functions on N, chalcogens and halogens. Every structure, vibration and energy here is from DFT or beyond. ", "energies": "Final energies are single points by PySCF, in the def2-TZVPD basis with density fitting, in SMD's continuum of water at 25 °C, with SMD18's radii for Br and I and at least 2 Å for each metal. Elements past Kr have def2's scalar-relativistic core potentials, and there is no other relativity, no spin–orbit coupling and no counterpoise correction. The second continuum is C-PCM, with 1.2 times the van der Waals radii (1.32 Å for H, and at least 2.4 Å for metals) and no surface tensions. The values in a vacuum are on the same structures. There most ions with two or more negative charges don't bind their last electrons, which only the basis holds in. CCSD(T) is a composite estimate of its basis limit in a vacuum, with ωB97M-V's solvation energy added: Hartree–Fock in quadruple zeta, MP2's correlation extrapolated from triple and quadruple zeta (both by PySCF), and Psi4's DLPNO-CCSD(T) less its local MP2 in triple zeta, with its normal cut-offs, but for a tight one on pairs and looser ones on triples. The bases are jun-cc-pV(n+d)Z for H, B to F and Al to Cl, cc-pwCVnZ for the d block, and aug-cc-pwCVnZ less its highest diffuse shell for the heavier p block, with core potentials from Cu on. The d block's outer cores and the heavier p block's d shells are correlated, and other cores are frozen. On 14 small reactions of ours, the local approximation was 0.014 eV (0.6% of their mean size) from canonical CCSD(T) on average, and at most 0.04 eV (3%), and bound every complex a little too weakly.", "charges_and_bond_orders": "Charges, Wiberg's bond orders (both in intrinsic atomic orbitals) and frontier levels are ωB97M-V's in SMD. Atoms are numbered by their lines in that point's own structure, and angles are in degrees.", "free_energies": "A free energy adds to each method's energy the zero-point and thermal terms of a rigid rotor and harmonic oscillator, with Grimme's free-rotor entropy for soft modes, at 1 mol/L. Each state is the lowest arrangement that was found for it, with no symmetry number or entropy of conformers, so values are for one bond. Changes of conformer and of hydrogen bonds, the moves of protons away from an intermediate's centre or within the reactants' and products' complexes, and a metal's uptake of water are all taken to be fast.", "barriers_and_rates": "The barrier is the largest rise in free energy along the path, from the separate reactants, their complex, or any intermediate that is reached before that rise's top. B3LYP-D4, with estimated thermal terms, judges which minima off the path are so reached. But where such a minimum seemed deep enough to raise the barrier, and its way in lay within about 30 kJ/mol of that top, ωB97M-V at 25 °C settles it for all methods. Every method's barrier is along the path that is lowest by ωB97M-V, which needn't be its own lowest. Rates are Eyring's, with no tunnelling or recrossing. The continuum is that of pure water at 25 °C at every temperature, which is a rough stand-in for a hot or concentrated bath, and its own entropy is counted in the energy. Bringing molecules together costs a gas's entropy here, so a barrier from the separate reactants probably grows too fast with temperature, by roughly 15 kJ/mol in 100 K, and these rates give no reliable activation energy."}, "known_errors": "These calculations missed their check against measurements, in every method. On 31 measured rates of molecules in water, ωB97M-V's barriers are 13 kJ/mol (17%) off on average, which is over a hundredfold in rate. It orders 49 of 53 clearly different pairs of molecules' rates rightly, but its differences are about as far off as the measured ones are large. Against 19 etch rates of Si, Ge and their compounds, each taken as one site's barrier, it's 27 kJ/mol (30%) off, and orders only 16 of 21 clear pairs rightly, so it doesn't predict selectivities. Its 22 activation energies are 30 kJ/mol (51%) too low on average. No molecule tested an oxidation, fluoride's attack on Si, or any bond of Si or Ge but Si–O, and nothing tested HfO₂, ZrO₂, a low-k film or any III–V compound but AlN. For Si–Si and Si–H bonds, ωB97M-V's barriers are 4 kJ/mol (5%) off on average against five etch rates of silicon, in baths with no oxidant. In our oxidations by peroxides, ωB97M-V is on average 14 kJ/mol (about 12% of the barrier) above CCSD(T) at 100 highest saddles whose O–O is over 1.7 Å, by up to 49, but on average level with it at 292 shorter ones. So a barrier with a long O–O is probably too high, and its choice between two mechanisms with unlike O–O lengths is unreliable. The products' complex is the lowest oxidised form that was found, which may lie further steps beyond the last saddle. In our own tests, three new searches in place of the one, with an earlier and less thorough way of following them up, moved 102 barriers by 4 kJ/mol (6%) on average, 13 of them by over 10, and by at most 26. Converging and vibrating the structures again in a triple-zeta basis on every atom moved 21 smaller cases' barriers by 1.2 kJ/mol (1.4%) on average, and by at most 4. The forces leave out the grid's response. Adding it, on a finer grid, moved 34 structures' free energies by 0.3 kJ/mol on average (0.4% of a typical barrier), and by at most 3.", "separate_reactants": {"about": "The zero of every level is the cluster alone at 1 mol/L, and the etchant together with its waters at 1 mol/L, each in the continuum. That leaves out the coming together of NH₃ and H₂O₂ from a dilute bath, whose free energy is +3 kJ/mol by ωB97M-V at 1 mol/L, from three waters round each.", "cluster": {"centre": "Si2", "centre's_charge": 0.58, "centre's_neighbours": [{"atoms": "Si2–Si10", "group": "SiH₂(Si), which leaves", "length_ang": 2.349, "bond_order": 0.96, "charge": 0.2}, {"atoms": "Si2–F1", "group": "F", "length_ang": 1.654, "bond_order": 0.59, "charge": -0.59, "hydrogen_bonds_accepted": 0, "angle_from_the_leaving_atom": 108}, {"atoms": "Si2–Si3", "group": "SiH₂(Si)", "length_ang": 2.35, "bond_order": 0.96, "charge": 0.2, "angle_from_the_leaving_atom": 110}, {"atoms": "Si2–Si11", "group": "SiH₂(Si)", "length_ang": 2.35, "bond_order": 0.96, "charge": 0.2, "angle_from_the_leaving_atom": 110}], "highest_filled_eV": -9.364, "lowest_empty_eV": -0.008}, "etchant_with_its_waters": {"molecules": "H₂O₂ + NH₃ + 3 H₂O", "highest_filled_eV": -10.094}}, "mechanism": "oxidation in several steps", "lowest_path_found": [{"point": "the reactants' complex", "molecules": "Si₁₀H₁₅F + H₂O₂ + NH₃ + 3 H₂O", "free_energy_at_25_C_kJ_per_mol": {"ωB97M-V": 29.3, "PBE0-D3(BJ)": 24.9, "r²SCAN-D4": 28.6, "LC-ωPBE-D3(BJ)": 28.1, "ωB97M-V in C-PCM": 40.4}, "energy_without_thermal_terms_by_ωB97M-V_kJ_per_mol": -28.5, "centre": "Si2", "centre's_charge": 0.56, "centre's_neighbours": [{"atoms": "Si2–Si10", "group": "SiH₂(Si), which leaves", "length_ang": 2.348, "bond_order": 0.97, "charge": 0.2}, {"atoms": "Si2–F1", "group": "F", "length_ang": 1.663, "bond_order": 0.58, "charge": -0.57, "hydrogen_bonds_accepted": 1, "angle_from_the_leaving_atom": 109}, {"atoms": "Si2–Si3", "group": "SiH₂(Si)", "length_ang": 2.349, "bond_order": 0.97, "charge": 0.21, "angle_from_the_leaving_atom": 111}, {"atoms": "Si2–Si11", "group": "SiH₂(Si)", "length_ang": 2.348, "bond_order": 0.97, "charge": 0.21, "angle_from_the_leaving_atom": 109}], "imaginary_modes_counted_as_real_per_cm": ["3i"]}, {"point": "saddle 1", "what": "Between the two ends of its descents, Si2–O12 forms and H33 moves from O12 to N14.", "unstable_mode_per_cm": "519i", "that_mode_mostly_changes": ["O12–H33", "N14–H33"], "free_energy_at_25_C_kJ_per_mol": {"ωB97M-V": 40.9, "PBE0-D3(BJ)": 39.1, "r²SCAN-D4": 34.3, "LC-ωPBE-D3(BJ)": 39.5, "ωB97M-V in C-PCM": 49.7}, "energy_without_thermal_terms_by_ωB97M-V_kJ_per_mol": -8.4, "centre": "Si2", "centre's_charge": 0.58, "centre's_neighbours": [{"atoms": "Si2–Si10", "group": "SiH₂(Si), which leaves", "length_ang": 2.347, "bond_order": 0.96, "charge": 0.22}, {"atoms": "Si2–F1", "group": "F", "length_ang": 1.658, "bond_order": 0.59, "charge": -0.58, "hydrogen_bonds_accepted": 1, "angle_from_the_leaving_atom": 112}, {"atoms": "Si2–Si3", "group": "SiH₂(Si)", "length_ang": 2.362, "bond_order": 0.95, "charge": 0.19, "angle_from_the_leaving_atom": 107}, {"atoms": "Si2–Si11", "group": "SiH₂(Si)", "length_ang": 2.348, "bond_order": 0.96, "charge": 0.21, "angle_from_the_leaving_atom": 116}, {"atoms": "Si2–O12", "group": "O(O)", "length_ang": 3.095, "bond_order": 0.03, "charge": -0.51, "hydrogen_bonds_accepted": 2, "angle_from_the_leaving_atom": 74}], "other_changing_bonds": [{"atoms": "O12–H33", "length_ang": 1.282, "bond_order": 0.36}, {"atoms": "N14–H33", "length_ang": 1.224, "bond_order": 0.51}]}, {"point": "intermediate 1", "what": "an adduct", "molecules": "Si₁₀H₁₆O₂F⁻ + NH₄⁺ + 3 H₂O", "free_energy_at_25_C_kJ_per_mol": {"ωB97M-V": 24.8, "PBE0-D3(BJ)": 29.3, "r²SCAN-D4": 18.4, "LC-ωPBE-D3(BJ)": 36.0, "ωB97M-V in C-PCM": 32.2}, "energy_without_thermal_terms_by_ωB97M-V_kJ_per_mol": -46.7, "centre": "Si2", "centre's_charge": 0.81, "centre's_neighbours": [{"atoms": "Si2–Si10", "group": "SiH₂(Si), which leaves", "length_ang": 2.482, "bond_order": 0.76, "charge": 0.05}, {"atoms": "Si2–F1", "group": "F", "length_ang": 1.686, "bond_order": 0.53, "charge": -0.61, "hydrogen_bonds_accepted": 0, "angle_from_the_leaving_atom": 85}, {"atoms": "Si2–Si3", "group": "SiH₂(Si)", "length_ang": 2.359, "bond_order": 0.92, "charge": 0.16, "angle_from_the_leaving_atom": 95}, {"atoms": "Si2–Si11", "group": "SiH₂(Si)", "length_ang": 2.377, "bond_order": 0.89, "charge": 0.14, "angle_from_the_leaving_atom": 94}, {"atoms": "Si2–O12", "group": "O(O)", "length_ang": 1.85, "bond_order": 0.44, "charge": -0.52, "hydrogen_bonds_accepted": 2, "angle_from_the_leaving_atom": 170}]}, {"point": "saddle 2", "what": "Between the two ends of its descents, Si10–O13 forms, Si2–Si10 breaks, O12–O13 breaks and H35 moves from N14 to O12.", "unstable_mode_per_cm": "388i", "that_mode_mostly_changes": ["O12–O13", "Si10–O13"], "free_energy_at_25_C_kJ_per_mol": {"ωB97M-V": 34.3, "PBE0-D3(BJ)": 26.6, "r²SCAN-D4": 1.1, "LC-ωPBE-D3(BJ)": 55.4, "ωB97M-V in C-PCM": 42.6}, "energy_without_thermal_terms_by_ωB97M-V_kJ_per_mol": -28.7, "centre": "Si2", "centre's_charge": 0.81, "centre's_neighbours": [{"atoms": "Si2–Si10", "group": "SiH₂(Si), which leaves", "length_ang": 2.505, "bond_order": 0.66, "charge": 0.16}, {"atoms": "Si2–F1", "group": "F", "length_ang": 1.768, "bond_order": 0.4, "charge": -0.61, "hydrogen_bonds_accepted": 2, "angle_from_the_leaving_atom": 160}, {"atoms": "Si2–Si3", "group": "SiH₂(Si)", "length_ang": 2.359, "bond_order": 0.92, "charge": 0.15, "angle_from_the_leaving_atom": 98}, {"atoms": "Si2–Si11", "group": "SiH₂(Si)", "length_ang": 2.364, "bond_order": 0.91, "charge": 0.16, "angle_from_the_leaving_atom": 95}, {"atoms": "Si2–O13", "group": "O(O)", "length_ang": 1.718, "bond_order": 0.66, "charge": -0.57, "hydrogen_bonds_accepted": 0, "angle_from_the_leaving_atom": 69}], "other_changing_bonds": [{"atoms": "Si10–O13", "length_ang": 2.47, "bond_order": 0.15}, {"atoms": "O12–O13", "length_ang": 1.617, "bond_order": 0.81}]}, {"point": "the products' complex", "molecules": "Si₁₀H₁₆O₂F⁻ + NH₄⁺ + 3 H₂O", "free_energy_at_25_C_kJ_per_mol": {"ωB97M-V": -490.5, "PBE0-D3(BJ)": -459.6, "r²SCAN-D4": -474.6, "LC-ωPBE-D3(BJ)": -480.2, "ωB97M-V in C-PCM": -487.2}, "energy_without_thermal_terms_by_ωB97M-V_kJ_per_mol": -567.0, "centre": "Si2", "centre's_charge": 1.16, "centre's_neighbours": [{"atoms": "Si2–Si10", "group": "SiH₂(O)(Si), which leaves", "length_ang": 3.273, "bond_order": 0, "charge": 0.84}, {"atoms": "Si2–F1", "group": "F", "length_ang": 1.794, "bond_order": 0.42, "charge": -0.67, "hydrogen_bonds_accepted": 0}, {"atoms": "Si2–Si3", "group": "SiH₂(Si)", "length_ang": 2.354, "bond_order": 0.9, "charge": 0.16}, {"atoms": "Si2–Si11", "group": "SiH₂(Si)", "length_ang": 2.366, "bond_order": 0.89, "charge": 0.14}, {"atoms": "Si2–O13", "group": "O(Si)", "length_ang": 1.793, "bond_order": 0.5, "charge": -1.02, "hydrogen_bonds_accepted": 1}, {"atoms": "Si2–O17", "group": "OH", "length_ang": 1.718, "bond_order": 0.65, "charge": -0.83, "hydrogen_bonds_accepted": 2}]}], "barrier": {"at_25_C_kJ_per_mol": {"ωB97M-V": 40.9, "PBE0-D3(BJ)": 39.1, "r²SCAN-D4": 34.3, "LC-ωPBE-D3(BJ)": 55.4, "ωB97M-V in C-PCM": 49.7}, "range_over_the_methods_kJ_per_mol": 21.1, "that_range_as_percent_of_ωB97M-V's_barrier": 52, "by_ωB97M-V_it_runs": "from the separate reactants to saddle 1", "its_parts_by_ωB97M-V_kJ_per_mol": {"energy_in_a_vacuum": -8.9, "the_continuum": 0.5, "zero_point_energy": -4.8, "thermal_enthalpy": 2.7, "minus_T_times_entropy": 51.3}, "the_same_rise_by_the_structures'_B3LYP-D4_kJ_per_mol": 46.1}, "rates": [{"celsius": 25, "barrier_by_ωB97M-V_kJ_per_mol": 40.9, "log10_of_the_rate_per_second_with_1_mol_per_L_of_etchant_with_its_parts_together": {"ωB97M-V": 5.6, "PBE0-D3(BJ)": 6.0, "r²SCAN-D4": 6.8, "LC-ωPBE-D3(BJ)": 3.1, "ωB97M-V in C-PCM": 4.1}}, {"celsius": 80, "barrier_by_ωB97M-V_kJ_per_mol": 51.2, "log10_of_the_rate_per_second_with_1_mol_per_L_of_etchant_with_its_parts_together": {"ωB97M-V": 5.3, "PBE0-D3(BJ)": 5.6, "r²SCAN-D4": 6.3, "LC-ωPBE-D3(BJ)": 3.1, "ωB97M-V in C-PCM": 4.0}}], "net_reaction": {"about": "That bond's reaction with the neutral reagent, between separate molecules in the continuum with no explicit water, each at 1 mol/L but for water, which is pure. The path's own products may differ from these, as by taking up water. Against eight measured equilibria, ωB97M-V's net reactions are 28 kJ/mol (109%) too favourable for the four in which HF replaces a borate's OH, and 6 (47%) off on average for the rest.", "smiles": "F[Si]12[SiH2][SiH]3[SiH2][SiH]([SiH2][SiH]([SiH2]3)[SiH2]1)[SiH2]2 + OO >> F[Si]12O[SiH2][SiH]3[SiH2][SiH]([SiH2][SiH]([SiH2]3)[SiH2]1)[SiH2]2 + O", "free_energy_at_25_C_kJ_per_mol": {"ωB97M-V": -499.6, "PBE0-D3(BJ)": -473.5, "r²SCAN-D4": -488.8, "LC-ωPBE-D3(BJ)": -488.4, "CCSD(T)": -505.9, "ωB97M-V in C-PCM": -501.8}, "energy_without_thermal_terms_by_ωB97M-V_kJ_per_mol": -514.2}, "starts_in_the_search": 9277, "series": ["A bond at a corner of a ten-atom cage cut from silicon and capped with H, as on a (111) face, in which what changes is the centre's groups", "Si–Si bonds of a centre with F in cages cut from silicon, in which what changes is the site", "SiF–Si at a corner of a ten-atom cage cut from silicon and capped with H, as on a (111) face with each etchant"], "structures_ang": {"the separate cluster": ["F 1.876 -2.134 2.765", "Si 1.092 -1.247 1.609", "Si -1.159 -1.917 1.536", "Si -2.263 -0.641 -0.101", "Si -1.252 -1.003 -2.188", "Si 1.004 -0.361 -2.099", "Si 1.149 1.914 -1.541", "Si 0.135 2.288 0.543", "Si -2.117 1.635 0.453", "Si 1.247 1.026 2.183", "Si 2.115 -1.638 -0.469", "H -1.791 -1.705 2.868", "H -1.241 -3.365 1.202", "H -3.694 -1.060 -0.152", "H -1.957 -0.202 -3.227", "H -1.356 -2.441 -2.560", "H 1.651 -0.600 -3.421", "H 0.465 2.729 -2.583", "H 2.577 2.332 -1.489", "H 0.230 3.733 0.900", "H -2.766 1.877 1.772", "H -2.832 2.444 -0.571", "H 0.624 1.248 3.517", "H 2.680 1.425 2.260", "H 2.031 -3.086 -0.804", "H 3.552 -1.252 -0.402"], "the reactants' complex": ["F 1.403 -1.560 -2.097", "Si 0.403 -1.585 -0.768", "Si 0.180 -3.824 -0.096", "Si -1.231 -3.897 1.780", "Si -3.327 -3.026 1.178", "Si -3.095 -0.788 0.505", "Si -2.196 0.424 2.303", "Si -0.052 -0.387 2.810", "Si -0.270 -2.621 3.501", "Si 1.363 -0.284 0.935", "Si -1.674 -0.667 -1.365", "O 1.977 4.063 -1.038", "O 1.576 4.536 -2.342", "N -0.354 3.387 0.001", "O 2.870 0.603 -3.247", "O 0.759 2.284 -3.562", "O 3.929 2.169 -1.280", "H 1.523 -4.374 0.235", "H -0.395 -4.620 -1.215", "H -1.378 -5.314 2.219", "H -3.906 -3.838 0.073", "H -4.254 -3.094 2.341", "H -4.428 -0.232 0.132", "H -2.150 1.876 1.986", "H -3.072 0.238 3.493", "H 0.548 0.423 3.909", "H 1.064 -3.183 3.850", "H -1.132 -2.682 4.713", "H 2.707 -0.822 1.284", "H 1.521 1.118 0.470", "H -1.483 0.751 -1.781", "H -2.258 -1.421 -2.508", "H 1.073 3.804 -0.596", "H 1.293 3.699 -2.811", "H -0.289 3.082 0.974", "H -1.034 4.150 -0.024", "H -0.762 2.610 -0.523", "H 2.489 -0.197 -2.845", "H 3.297 1.092 -2.500", "H 0.030 1.908 -3.046", "H 1.500 1.627 -3.476", "H 3.209 2.838 -1.153", "H 4.025 1.736 -0.418"], "saddle 1": ["F 0.131 -0.135 3.181", "Si 0.789 0.219 1.701", "Si 3.124 0.197 2.049", "Si 4.251 0.735 0.057", "Si 3.585 2.861 -0.678", "Si 1.258 2.888 -0.977", "Si 0.636 1.286 -2.575", "Si 1.374 -0.841 -1.909", "Si 3.700 -0.822 -1.610", "Si 0.332 -1.445 0.110", "Si 0.223 2.412 1.078", "O -2.293 -0.063 1.652", "O -2.661 0.592 2.895", "N -3.069 -2.427 1.954", "O -3.246 1.006 -0.542", "O -3.517 -3.332 -0.815", "O -3.070 -1.058 -2.298", "H 3.489 1.181 3.107", "H 3.554 -1.152 2.514", "H 5.722 0.719 0.304", "H 4.268 3.184 -1.962", "H 3.971 3.896 0.322", "H 0.823 4.242 -1.428", "H -0.844 1.280 -2.736", "H 1.240 1.635 -3.891", "H 1.004 -1.844 -2.949", "H 4.377 -0.451 -2.884", "H 4.165 -2.182 -1.219", "H 0.920 -2.724 0.598", "H -1.111 -1.660 -0.133", "H -1.241 2.629 0.976", "H 0.759 3.336 2.118", "H -2.688 -1.271 1.822", "H -1.832 0.525 3.403", "H -3.273 -2.823 1.019", "H -2.349 -3.003 2.400", "H -3.915 -2.482 2.525", "H -2.884 0.664 0.335", "H -2.661 1.737 -0.793", "H -4.408 -3.633 -1.044", "H -3.372 -2.521 -1.363", "H -3.098 -0.284 -1.676", "H -2.163 -1.072 -2.639"], "intermediate 1": ["F -2.028 1.905 -0.994", "Si -0.766 0.826 -0.701", "Si -0.574 -1.029 -2.146", "Si 1.644 -1.778 -2.369", "Si 2.621 -1.980 -0.247", "Si 2.836 0.132 0.747", "Si 4.034 1.579 -0.653", "Si 2.808 1.823 -2.633", "Si 2.869 -0.271 -3.683", "Si 0.575 2.366 -2.112", "Si 0.698 1.017 1.162", "O -1.889 -0.048 0.482", "O -3.154 -0.494 -0.105", "N -1.229 -2.391 1.814", "O -2.299 -1.467 4.254", "O -2.830 0.878 2.880", "O -4.846 1.359 1.015", "H -1.382 -2.209 -1.718", "H -1.054 -0.663 -3.513", "H 1.633 -3.121 -3.024", "H 1.765 -2.846 0.617", "H 3.955 -2.640 -0.349", "H 3.544 -0.014 2.055", "H 4.203 2.890 0.037", "H 5.398 1.038 -0.921", "H 3.472 2.837 -3.509", "H 4.271 -0.747 -3.856", "H 2.254 -0.204 -5.040", "H -0.086 2.574 -3.444", "H 0.637 3.744 -1.521", "H 0.856 2.469 1.477", "H 0.216 0.374 2.421", "H -1.413 -1.540 1.226", "H -3.783 0.212 0.196", "H -1.698 -3.206 1.407", "H -1.602 -2.200 2.773", "H -0.220 -2.573 1.855", "H -3.129 -1.869 4.549", "H -2.556 -0.597 3.862", "H -2.373 0.601 2.046", "H -2.312 1.623 3.222", "H -4.261 1.389 1.804", "H -4.803 2.250 0.634"], "saddle 2": ["F -1.922 -1.134 -1.356", "Si -0.258 -0.703 -0.944", "Si -0.839 0.406 1.055", "Si 0.470 -0.221 2.901", "Si 0.555 -2.560 3.064", "Si 1.619 -3.463 1.178", "Si 3.763 -2.541 0.977", "Si 3.516 -0.235 0.647", "Si 2.628 0.648 2.626", "Si 2.070 0.194 -1.174", "Si 0.404 -2.966 -0.771", "O -1.324 0.346 -3.413", "O -0.074 0.191 -2.400", "N -1.980 2.857 -2.295", "O -4.446 -0.293 -0.644", "O -3.991 2.397 -0.353", "O 0.392 3.853 -1.025", "H -0.684 1.878 0.868", "H -2.267 0.175 1.418", "H -0.149 0.334 4.142", "H 1.291 -2.959 4.297", "H -0.828 -3.105 3.175", "H 1.711 -4.946 1.329", "H 4.573 -2.819 2.197", "H 4.464 -3.165 -0.181", "H 4.858 0.375 0.392", "H 3.488 0.304 3.794", "H 2.550 2.135 2.550", "H 2.784 -0.371 -2.360", "H 2.156 1.679 -1.340", "H -0.764 -3.893 -0.829", "H 1.271 -3.308 -1.938", "H -1.945 -0.290 -3.003", "H -2.325 3.530 -2.985", "H -1.773 1.948 -2.767", "H -2.710 2.709 -1.561", "H -1.113 3.229 -1.852", "H -5.029 -0.489 -1.393", "H -3.571 -0.645 -0.905", "H -3.668 2.519 0.553", "H -4.185 1.430 -0.426", "H 1.071 3.172 -1.173", "H 0.208 3.796 -0.074"], "the products' complex": ["F 2.278 -2.339 -0.107", "Si 1.036 -1.105 0.284", "Si -0.303 -1.973 -1.448", "Si -0.261 -0.540 -3.309", "Si 1.961 0.052 -3.786", "Si 2.834 1.454 -2.120", "Si 1.506 3.380 -2.004", "Si -0.633 2.762 -1.270", "Si -1.574 1.365 -2.905", "Si -0.650 1.651 0.806", "Si 2.765 0.488 0.026", "O -2.348 -0.026 4.244", "O -0.266 0.064 0.672", "N -2.577 -1.261 1.716", "O -1.171 -3.689 2.158", "O 0.371 -0.212 4.023", "O 0.887 -1.795 1.850", "H -1.733 -2.092 -1.032", "H 0.114 -3.323 -1.928", "H -0.834 -1.231 -4.504", "H 2.037 0.751 -5.101", "H 2.783 -1.188 -3.900", "H 4.231 1.837 -2.483", "H 2.113 4.350 -1.048", "H 1.401 4.058 -3.327", "H -1.480 3.986 -1.129", "H -1.730 2.142 -4.169", "H -2.938 0.932 -2.485", "H -2.046 1.722 1.325", "H 0.216 2.352 1.793", "H 4.097 -0.121 0.303", "H 2.629 1.639 0.969", "H -1.357 -0.025 4.194", "H -3.452 -1.184 1.192", "H -1.802 -0.793 1.204", "H -2.660 -0.805 2.653", "H -2.308 -2.258 1.843", "H -2.603 0.908 4.230", "H -1.120 -4.303 1.409", "H 0.804 0.639 3.857", "H 0.564 -0.756 3.220", "H -0.393 -3.097 2.052", "H 1.614 -2.412 2.031"]}, "run_times": ["search by a learned potential (OrbMol-v2) plus a model of solvation (43 atoms): 1,155 s on 32 vCPUs (Intel Xeon).", "convergence of saddles, with the descents to their ends, by B3LYP-D4 in C-PCM water, in PySCF, 2 runs (43 atoms): 2,062 to 2,960 s each on 32 vCPUs (AMD EPYC).", "relaxation of the lowest candidates by B3LYP-D4 in C-PCM water, in PySCF, 3 runs (43 atoms): 1,658 to 1,892 s each on 32 vCPUs (AMD EPYC).", "vibrations by B3LYP-D4 in C-PCM water, in PySCF, 17 runs (26 to 43 atoms): 807 to 2,133 s each on 32 vCPUs (AMD EPYC, Intel Xeon).", "search by a learned potential (OrbMol-v2) plus a model of solvation, 3 runs (17 to 27 atoms): 38 to 508 s each on 16 vCPUs (AMD EPYC).", "relaxation of the lowest candidates by B3LYP-D4 in C-PCM water, in PySCF, 2 runs (26 to 27 atoms): 113 to 123 s each on 16 vCPUs (AMD EPYC).", "relaxation of the lowest candidates by B3LYP-D4 in C-PCM water, in PySCF, 3 runs (3 to 17 atoms): 17 to 174 s each on 4 vCPUs (AMD EPYC).", "vibrations by B3LYP-D4 in C-PCM water, in PySCF (17 atoms): 131 s on 16 vCPUs (Intel Xeon).", "search by a learned potential (OrbMol-v2) plus a model of solvation, 2 runs (3 to 4 atoms): 10 to 60 s each on 4 vCPUs (AMD EPYC).", "vibrations by B3LYP-D4 in C-PCM water, in PySCF, 2 runs (3 to 4 atoms): 7 to 13 s each on 4 vCPUs (AMD EPYC).", "def2-TZVPD single points in PySCF, in four functionals in SMD water, and in ωB97M-V also in C-PCM and a vacuum, 5 runs (43 atoms): 1,040 to 2,882 s each on 16 vCPUs (AMD EPYC, Intel Xeon).", "def2-TZVPD single points in PySCF, in four functionals in SMD water, and in ωB97M-V also in C-PCM and a vacuum, 2 runs (26 to 27 atoms): 482 to 487 s each on 8 vCPUs (AMD EPYC, Intel Xeon).", "def2-TZVPD single points in PySCF, in four functionals in SMD water, and in ωB97M-V also in C-PCM and a vacuum, 3 runs (3 to 17 atoms): 18 to 166 s each on 4 vCPUs (AMD EPYC)."]}